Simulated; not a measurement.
{"formula": "RhSi", "space_group": "Pnma", "property": "Seebeck coefficient against doping and temperature", "of": {"carriers": "holes"}, "method": {"name": "Boltzmann equation at a constant relaxation time, on r²SCAN's bands with spin–orbit coupling", "program": "Our DFT code and BoltzTraP2 26.3.1", "known_error": "In our tests on six undoped semimetals at 300 K, it had the wrong sign in four, and missed the measured coefficients by 9 to 177 μV/K. In later tests with our DFT code on ScAs and WSi₂, whose bands overlap by over 1 eV, it had the right signs, and missed their small coefficients by up to 7 μV/K. Our only test on a doped crystal whose bands overlap by over 0.1 eV in r²SCAN was Cu₃SbSe₄, which is really a semiconductor, and there it missed measured coefficients by up to 340 μV/K."}, "notes": ["BoltzTraP2 interpolated the bands from 819 k-points that symmetry leaves distinct, and misses further points near the edges by about 8 meV.", "Each mass is that of one parabolic band with as many holes and the same conductivity or Seebeck coefficient. Those are of the holes alone, and count the undoped crystal's own among them.", "The values without an axis are for grains of all orientations side by side.", "While one sign of carrier conducts, the coefficient depends on how the relaxation time changes with energy, and not on its length. The second set of values has scattering in proportion to the density of states, which in doped crystals missed measurements by more, nearly always falling short, and sometimes had the wrong sign. Among undoped semimetals it had the measured sign in CoSi, NbP, NbAs, TaAs and ScAs, but on r²SCAN's bands not in Fe₂VAl.", "Doping only moves the Fermi level in the static crystal's bands, which is crude at 10²¹ per cm³. Phonon drag and polarons are left out, and whether the crystal can be so doped or so heated isn't calculated."], "caution": "Some of these results are doubtful; see the notes after them.", "values": {"net_doping_per_cm3": [1e+18, 1e+19, 1e+20, 1e+21], "seebeck_coefficient_microvolt_per_K": {"300 K": [-16, -16, -17, -16], "600 K": [-20, -20, -19, -12], "900 K": [-20, -20, -19, -11]}, "seebeck_coefficient_with_scattering_by_density_of_states_microvolt_per_K": {"300 K": [-11, -11, -11, -13], "600 K": [-24, -24, -24, -24], "900 K": [-36, -36, -36, -34]}, "seebeck_coefficient_by_axis_microvolt_per_K": {"a": {"300 K": [8, 7, 7, 9], "600 K": [23, 23, 24, 33], "900 K": [29, 29, 31, 48]}, "b": {"300 K": [-33, -33, -35, -39], "600 K": [-45, -45, -45, -41], "900 K": [-48, -48, -48, -43]}, "c": {"300 K": [19, 18, 18, 14], "600 K": [29, 29, 29, 27], "900 K": [33, 33, 33, 33]}}, "conductivity_over_relaxation_time_1e18_per_ohm_m_s": {"300 K": [120, 120, 120, 100], "600 K": [120, 120, 120, 110], "900 K": [120, 120, 120, 120]}, "conductivity_over_relaxation_time_by_axis_1e18_per_ohm_m_s": {"a": {"300 K": [31, 31, 31, 32], "600 K": [32, 32, 32, 34], "900 K": [35, 35, 35, 38]}, "b": {"300 K": [230, 230, 220, 170], "600 K": [230, 230, 220, 190], "900 K": [240, 240, 240, 220]}, "c": {"300 K": [93, 93, 94, 100], "600 K": [93, 93, 94, 100], "900 K": [94, 94, 95, 100]}}, "undoped_seebeck_coefficient_microvolt_per_K": {"300 K": -16, "600 K": -20, "900 K": -20}, "undoped_seebeck_coefficient_with_scattering_by_density_of_states_microvolt_per_K": {"300 K": -11, "600 K": -24, "900 K": -36}, "undoped_seebeck_coefficient_by_axis_microvolt_per_K": {"a": {"300 K": 8, "600 K": 23, "900 K": 29}, "b": {"300 K": -33, "600 K": -45, "900 K": -48}, "c": {"300 K": 19, "600 K": 29, "900 K": 33}}, "undoped_conductivity_over_relaxation_time_1e18_per_ohm_m_s": {"300 K": 120, "600 K": 120, "900 K": 120}, "undoped_conductivity_over_relaxation_time_by_axis_1e18_per_ohm_m_s": {"a": {"300 K": 31, "600 K": 32, "900 K": 35}, "b": {"300 K": 230, "600 K": 230, "900 K": 240}, "c": {"300 K": 93, "600 K": 93, "900 K": 94}}, "undoped_carriers_of_each_sign_per_cm3": {"300 K": 8.5e+20, "600 K": 1e+21, "900 K": 1.3e+21}, "fermi_level_below_the_valence_band_top_eV": {"300 K": [0.14, 0.14, 0.15, 0.19], "600 K": [0.14, 0.14, 0.15, 0.19], "900 K": [0.14, 0.14, 0.14, 0.18]}, "conductivity_mass_in_electron_masses": {"300 K": [0.49, 0.49, 0.5, 0.59], "600 K": [0.59, 0.59, 0.6, 0.68], "900 K": [0.74, 0.74, 0.74, 0.82]}, "seebeck_mass_in_electron_masses": {"300 K": [1.5, 1.5, 1.5, 1.6], "600 K": [1.7, 1.7, 1.7, 1.7], "900 K": [1.8, 1.8, 1.8, 1.8]}, "overlap_of_these_bands_eV": 0.28}, "structure": {"cell": {"a": 5.545, "b": 3.089, "c": 6.379}, "sites": [["Rh", "4c", 0.0021, 0.25, 0.2026], ["Si", "4c", 0.1838, 0.25, 0.5568]], "relaxed_in": "r²SCAN", "starting_structure": "a calculated one from the Materials Project"}, "ground_state": {"method": "r²SCAN", "program": "our DFT code", "energy_above_hull_meV_per_atom": 0, "magnetic_order": "none"}, "notes_on_the_results": {"notes": ["The undoped crystal's own electrons and holes change the coefficient by 10 μV/K or more up to 10²¹ per cm³ at 300 K, up to 10²¹ at 600 K and up to 10²¹ at 900 K, and the second set's often at heavier doping and lower temperature too. Those values, of which some even have their sign reversed, hang on the overlap, and on giving electrons and holes the same relaxation time. HSE06 gives these bands no gap.", "The bands have an overlap of 0.28 eV, against an overlap of 0.28 eV without spin–orbit coupling. A narrow gap or an overlap can change much with the method, and these results with it.", "Within 0.3 eV of their top, the valence bands have maxima at a point near k = (0.18, 0.32, 0.1) (8 valleys), at the zone-boundary point k = (0.5, 0.5, 0.5) (one valley, shared by 2 bands, 0.22 eV lower), at a point near k = (0.03, 0.49, 0.02) (one valley, 0.22 eV lower) and at a point near k = (0, 0.28, 0) (2 valleys, 0.28 eV lower). Here k is in the reciprocal axes of the conventional cell. Valleys with a barrier of under 15 meV between them count as one.", "If the real crystal has a gap, even HSE06 may leave it too narrow or closed, since the structure was relaxed without one, which can move the bonds that set it.", "The undoped values hang on the overlap, and the coefficient above all on the assumption that electrons and holes have the same relaxation time.", "No doping that was calculated gives the coefficient the carriers' own sign, so they have no power factor.", "The remaining notes are on the crystal's structure and ground state.", "Only estimates put some other structures of this formula higher, so one may still be lower. They rest partly on a stored DFT result in VASP's r²SCAN, shifted by a fit to the scale of our DFT code's r²SCAN, and partly on a structure that a learned potential relaxed, and DFT didn't."]}, "run_times": {"this_property": ["Our DFT code, r²SCAN+SOC single point with band energies, 4 runs (8 atoms, 480 k-points): from 12 s (bands at 75 k-points) to 29 s (bands at 249 k-points) on 16 vCPUs (AMD EPYC), summing to 87 s.", "BoltzTraP2, band interpolation and Boltzmann transport (8 atoms, 10 bands, 819 irreducible k-points): 40 s on 4 vCPUs (Intel Xeon).", "BoltzTraP2, band interpolation and search for valleys (8 atoms, 10 bands, 819 irreducible k-points): 35 s on 4 vCPUs (Intel Xeon).", "Together these used 28 vCPU-minutes."]}}